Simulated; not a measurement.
{"formula": "SrCa3Au", "space_group": "P2_1/m", "property": "electric field gradients and quadrupole couplings", "method": {"name": "r²SCAN", "program": "dft", "known_error": "These runs use's own PAW data, which differ from the ground state's."}, "notes": ["The gradients are for atoms at rest. Vzz is the tensor's principal value of largest size. A coupling is the size of eQVzz/h, for the isotope's tabulated quadrupole moment Q (Stone, IAEA, INDC(NDS)-0833, 2021). A site's number counts its element's sites in the structure's order.", "Spin–orbit coupling is left out, which can move the gradients at and beside Au. In our tests it moved some heavy elements' by next to nothing, and Bi's in Bi₂Se₃ by over half."], "caution": "Some of these results are doubtful; see the notes after them.", "structure": {"cell": {"a": 6.023, "b": 8.337, "c": 7.85, "beta": 99.39}, "sites": [["Sr", "2e", 0.0274, 0.25, 0.082], ["Ca", "2e", 0.9211, 0.25, 0.5605], ["Ca", "4f", 0.4624, 0.0209, 0.7457], ["Au", "2e", 0.386, 0.25, 0.4506]], "relaxed_in": "r²SCAN", "starting_structure": "a calculated one from the Alexandria database"}, "values": {"sites": {"Sr": {"Vzz_1e21_V_per_m2": -1.86, "asymmetry": 0.58, "isotope": "87Sr", "quadrupole_coupling_size_MHz": 13.7, "highest_NQR_line_MHz": 2.22}, "Ca1": {"Vzz_1e21_V_per_m2": -3.4, "asymmetry": 0.14, "isotope": "43Ca", "quadrupole_coupling_size_MHz": 3.35, "highest_NQR_line_MHz": 0.717}, "Ca2": {"Vzz_1e21_V_per_m2": 1.94, "asymmetry": 0.58, "isotope": "43Ca", "quadrupole_coupling_size_MHz": 1.91, "highest_NQR_line_MHz": 0.395}, "Au": {"Vzz_1e21_V_per_m2": -15.5, "asymmetry": 0.12, "Vzz_axis": "along a", "isotope": "197Au", "quadrupole_coupling_size_MHz": 205, "highest_NQR_line_MHz": 103}}}, "ground_state": {"method": "r²SCAN", "program": "dft", "energy_above_hull_meV_per_atom": 50, "magnetic_order": null}, "notes_on_the_results": {"notes": ["By Löwdin's projections in the DFT code, Au's d orbitals hold 9.67 electrons, and dxy + dx²−y² − (dxz + dyz)/2 − dz² is 0.00, with z along the axis of Vzz. These counts move charge from anions to cations, so they compare only between sites with like neighbours, and to about 0.03 electron. A positive imbalance makes Vzz more positive, but uneven p orbitals, which aren't counted, often outweigh it.", "The gradient at Au is less sure than the known error says. Those of linear gold(I) were 11 to 38% too small, and those of square-planar gold(III) up to 1.9 mm/s off, most of all where the measured one is near zero.", "At Sr, Ca1 and Ca2, a coarser mesh of k-points may change the gradient by up to a quarter, or by 0.04 × 10²¹ V/m² where it is small.", "The remaining notes are on the crystal's structure and ground state.", "Another structure of this formula, one from Alexandria in space group Cm, lies 17 meV per atom below the crystal."]}, "run_times": {"this_property": ["r²SCAN single point with electric field gradients (10 atoms, 1,056 k-points): 1.9 min on 16 vCPUs (Intel Xeon).", "r²SCAN single point with electric field gradients on a coarser k-mesh as a check (10 atoms, 504 k-points): 3.6 min on 4 vCPUs (Intel Xeon).", "r²SCAN single point (10 atoms, 240 k-points): 31 s on 16 vCPUs (Intel Xeon).", "Together these used 53 vCPU-minutes."]}}